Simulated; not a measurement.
{"formula": "Au2AgSn", "space_group": "Pmmn", "property": "plasma frequency and Fermi velocity", "method": {"name": "r²SCAN", "program": "The DFT code and BoltzTraP2 26.3.1", "known_error": "In our tests on 28 metals, its plasma frequencies missed the measured ones by 13% in the median and were mostly too high, most of all in the magnets Fe and FeSn, at 1.7 and 2.6 times the measured."}, "notes": ["BoltzTraP2 interpolated the bands from 4186 irreducible k-points. The sums over the Fermi surface are at 300 K, without spin–orbit coupling. The plasma frequency is Drude's, unscreened. All electrons are taken to have one mean free path λ, which isn't calculated. Correlations that make electrons heavier are left out."], "values": {"plasma_frequency_eV": 5.97, "rms_fermi_velocity_1e5_m_per_s": 9.99, "resistivity_times_mean_free_path_1e-16_ohm_m2": 14.6, "lowest_plasma_frequency_eV": 5.54, "highest_plasma_frequency_eV": 6.29, "resistivity_times_mean_free_path_along_best_axis_1e-16_ohm_m2": 13.8, "resistivity_times_mean_free_path_along_worst_axis_1e-16_ohm_m2": 15.7}, "structure": {"origin_choice": 2, "cell": {"a": 4.912, "b": 6.004, "c": 5.164}, "sites": [["Au", "4e", 0.25, 0.0006, 0.1892], ["Ag", "2a", 0.25, 0.25, 0.6993], ["Sn", "2b", 0.25, 0.75, 0.6871]], "relaxed_in": "r²SCAN", "starting_structure": "a calculated one from the Alexandria database"}, "ground_state": {"method": "r²SCAN", "program": "dft", "energy_above_hull_meV_per_atom": 62, "magnetic_order": "none"}, "notes_on_the_results": {"notes": ["The plasma frequency is 6.29 eV along a, 6.07 along c and 5.54 along b, with a root mean square of 5.97. On their own k-mesh, these sums have 0.26 states per eV and atom at the Fermi level.", "The resistivity times λ is 13.8 × 10⁻¹⁶ Ω m² along a, 14.3 along c and 15.7 along b, with a harmonic mean of 14.6."]}, "run_times": {"this_property": ["r²SCAN single point with band energies (8 atoms, 300 k-points, bands at 96 k-points): 20 s on 4 vCPUs (AMD EPYC).", "r²SCAN single point with band energies, 12 runs (8 atoms, 300 k-points): from 9 s (bands at 225 k-points) to 23 s (bands at 1,046 k-points) on 16 vCPUs (AMD EPYC), summing to 3.2 min.", "BoltzTraP2, band interpolation and Boltzmann transport, 4 runs (8 atoms): from 12 s (4 bands, 96 irreducible k-points) to 23 s (6 bands, 1,520 irreducible k-points) on 4 vCPUs (AMD EPYC), summing to 60 s.", "BoltzTraP2, band interpolation and Boltzmann transport (8 atoms, 6 bands, 4,186 irreducible k-points): 2.0 min on 32 vCPUs (AMD EPYC).", "Together these used 2.0 vCPU-hours."]}}